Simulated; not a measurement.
{"formula": "La2MnScS6", "space_group": "P2_1/c", "property": "band gap and magnetic moments under pressure", "method": {"name": "r²SCAN, from cells of slightly less and more volume with the shape and atoms relaxed, at 0 K", "program": "dft", "known_error": "In our tests of r²SCAN on nine mostly stiff crystals without moments, the gap's dE/d ln V was on average 1.0 eV from the measured one and its dE/dP 7 meV per GPa, though a soft crystal's error per GPa can be many times that, and those tests say nothing of a magnet's slopes."}, "notes": ["The remaining notes are on the crystal's structure and ground state.", "r²SCAN can choose the wrong magnetic order, or give one to a crystal that really has none."], "caution": "Some of these results are doubtful; see the notes after them.", "structure": {"cell": {"a": 6.485, "b": 7.255, "c": 11.347, "beta": 124.62}, "sites": [["La", "4e", 0.2132, 0.1002, 0.7482], ["Mn", "2a", 0, 0, 0], ["Sc", "2d", 0.5, 0, 0.5], ["S", "4e", 0.1282, 0.1833, 0.4455], ["S", "4e", 0.2601, 0.68, 0.4502], ["S", "4e", 0.3486, 0.0219, 0.2393]], "relaxed_in": "r²SCAN", "starting_structure": "a calculated one from the Alexandria database"}, "values": {"gap_slope_with_pressure_meV_per_GPa": -21.8, "gap_slope_with_log_volume_eV": 1.63, "least_direct_gap_slope_with_log_volume_eV": null, "log_moment_slope_with_log_volume": 0.37, "hydrostatic_bulk_modulus_GPa": 74.9}, "ground_state": {"method": "r²SCAN", "program": "dft", "energy_above_hull_meV_per_atom": 28, "band_gap_eV": 0.2, "magnetic_order": "antiferromagnetic"}, "notes_on_the_results": {"notes": ["With 1% less and more volume (steps of 0.01 in ln V), and the shape and atoms relaxed, in the same magnetic order, the pressure changes by +0.76 and −0.73 GPa, which is a bulk modulus of 74.9 GPa. Each 1% of volume changes a by 0.47%, b by 0.30% and c by 0.34%, and the angles too.", "The r²SCAN gap changes by −16 meV when squeezed and by +16 meV when stretched, so dE/d ln V is 1.63 eV and dE/dP is −21.8 meV per GPa.", "The least direct gap changes by +1 meV when squeezed and by −10 meV when stretched. Those make no single slope. The squeezed side alone gives a dE/d ln V of −0.13 eV and the stretched side −1.01, and neither counts as a result.", "The integral of the spin density's size, which is 0.46 μB per atom, changes by −0.37% when squeezed and by +0.38% when stretched, so d ln m/d ln V is 0.37.", "The remaining notes are on the crystal's structure and ground state.", "Calculated moments can open a gap as narrow as this crystal's in one that is really a metal, as r²SCAN's do in TaSe₂, though a real gap may also be wider."]}, "run_times": {"this_property": ["r²SCAN relaxation in a fixed cell, 11 runs (40 atoms, 48 k-points, spin-polarised): from 49 s (1 step) to 1.8 min (4 steps) on 16 vCPUs (AMD EPYC), summing to 15 min.", "r²SCAN single point with band energies, 3 runs (40 atoms, 48 k-points, spin-polarised): from 1.9 min (bands at 69 k-points) to 2.7 min (bands at 105 k-points) on 16 vCPUs (AMD EPYC), summing to 7.2 min.", "Together these used 6.0 vCPU-hours."]}}